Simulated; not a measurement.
{"formula": "K2AgPbBr5", "space_group": "Cmc2_1", "property": "relaxed structure and formation energy", "method": {"name": "r²SCAN+rVV10", "program": "dft"}, "notes": ["A learned potential took the relaxation's first steps, and DFT finished it. No distortion of lower symmetry was looked for, except any that an order of spins or orbitals brings, so the crystal may be unstable against one.", "The values with spin–orbit coupling rest on a further run, with no atom moved. All the others leave it out. In our tests on four compounds of Pb, formation energies lay 0.12 eV per atom below measured enthalpies on average without the coupling, and 0.03 below with it.", "The hull is built from a list of measured and predicted phases of these elements, in the same method. Most of those were relaxed by a learned potential and then loosely by DFT, which in a few left the potential's cell as it was.", "In our tests the cohesive energies of 22 transition metals missed by 0.4 eV per atom on average, and a compound carries its elements' errors in proportion.", "Without spin–orbit coupling, which lowers free atoms of Tl, Pb, Bi and Po, the cohesive energy is too high.", "A label such as K1 counts that element's sites, in the structure's order.", "The formation energy is relative to bcc K, fcc Ag, fcc Pb and solid Br₂.", "Our list of phases has no other structure of this formula, so none was compared.", "r²SCAN+rVV10 puts Cu's and Ag's filled d levels too high, so such a compound's gap is typically 1 to 2 eV too narrow, and can close.", "With spin–orbit coupling a gap in r²SCAN+rVV10 is usually too narrow, so it needn't be nearer the real one than the gap without."], "structure": {"cell": {"a": 4.431, "b": 18.84, "c": 13.615}, "sites": [["K", "4a", 0, 0.1097, 0], ["K", "4a", 0, 0.1254, 0.3774], ["Ag", "4a", 0, 0.4801, 0.2314], ["Pb", "4a", 0, 0.2062, 0.6781], ["Br", "4a", 0, 0.0494, 0.6329], ["Br", "4a", 0, 0.2869, 0.0253], ["Br", "4a", 0, 0.3049, 0.3308], ["Br", "4a", 0, 0.3647, 0.6856], ["Br", "4a", 0, 0.4972, 0.9194]], "relaxed_in": "r²SCAN+rVV10", "before_relaxation": {"source": "a calculated one from the Alexandria database", "space_group": "Cmc2_1", "cell": {"a": 4.499, "b": 19.311, "c": 14.195}, "sites": [["K", "4a", 0, 0.1061, 0], ["K", "4a", 0, 0.127, 0.3727], ["Ag", "4a", 0, 0.48, 0.2299], ["Pb", "4a", 0, 0.2091, 0.6704], ["Br", "4a", 0, 0.0513, 0.6354], ["Br", "4a", 0, 0.2829, 0.0212], ["Br", "4a", 0, 0.3014, 0.3164], ["Br", "4a", 0, 0.3651, 0.6814], ["Br", "4a", 0, 0.4968, 0.9122]]}}, "values": {"formation_energy_eV_per_atom": -1.332, "energy_above_hull_meV_per_atom": 7, "cohesive_energy_eV_per_atom": 3.06, "band_gap_eV": 2.82, "gap_is_direct": true, "least_direct_gap_eV": 2.82, "density_g_per_cm3": 4.63, "volume_Å3_per_atom": 31.57, "magnetic_order": "none", "formation_energy_with_spin_orbit_eV_per_atom": -1.298, "band_gap_with_spin_orbit_eV": 2.3, "least_direct_gap_with_spin_orbit_eV": 2.3, "dimensions_of_bonding": 3, "is_polar": true, "nearest_neighbours_Å": {"Ag–Br": 2.59, "Pb–Br": 2.99, "K–Br": 3.25}, "neighbours": {"K1 and K2": "8 Br at 3.25 to 3.76 Å", "Ag": "4 Br (1 at 2.59, 2 at 2.65 and 1 at 2.99 Å) [AgBr₄, with angles of 93, 96, 114 and 122°; 1 more Br at 3.57 Å]", "Pb": "6 Br at 2.99 to 3.05 Å [PbBr₆ octahedron, angles 84 to 94°]", "Br1": "2 Ag at 2.65 Å (114° apart), 1 Pb at 3.02 Å and 2 K at 3.50 and 3.76 Å", "Br2 and Br3": "2 Pb at 3.04 to 3.05 Å (93 to 94° apart) and 3 K at 3.35 to 3.58 Å", "Br4": "1 Pb at 2.99 Å, 1 Ag at 2.99 Å (Pb–Br–Ag 170°) and 4 K (2 at 3.40 and 2 at 3.43 Å)", "Br5": "1 Ag at 2.59 Å and 4 K (2 at 3.25 and 2 at 3.26 Å)"}, "lowest_mixture_of_other_formulas": [{"formula": "KPb2Br5", "space_group": "P2_1/c", "share_of_atoms": 0.444, "formation_energy_eV_per_atom": -1.308, "structure_is_from": "the Materials Project"}, {"formula": "KBr", "space_group": "Fm-3m", "share_of_atoms": 0.333, "formation_energy_eV_per_atom": -1.979, "structure_is_from": "the Materials Project"}, {"formula": "AgBr", "space_group": "Fm-3m", "share_of_atoms": 0.222, "formation_energy_eV_per_atom": -0.436, "structure_is_from": "the Materials Project"}], "energy_above_that_mixture_meV_per_atom": 7}, "notes_on_the_results": {"notes": ["Through its 4 Br, Ag shares corners with 2 Ag (Ag–Br–Ag 114°) and 3 Pb. Through its 6 Br, Pb shares edges with 2 Pb, and corners with 3 Ag. That count leaves out K.", "No moments survive from a start with parallel spins.", "The band gap is direct, at Γ."], "on_the_method": {"known_error": "On compounds with a large volume per atom in our tests, it missed measured formation enthalpies by 0.06 eV per atom and volumes by 1.7% on average. Its competing phases and elements may have used any of our builds. Put on one zero, their energies agreed within 0.13 meV per atom in nine of ten, but about one magnetic run in fifty ended in another state."}}, "run_times": {"relaxation_and_ground_state": ["The learned potential PET-MAD, first guess at the structure, which DFT may not use (18 atoms): 7 s on 4 vCPUs (AMD EPYC).", "r²SCAN+rVV10 single point, 2 runs (18 atoms): 14 s (12 k-points) and 24 s (20 k-points, spin-polarised) on 4 vCPUs.", "r²SCAN+rVV10 single point (18 atoms, 80 k-points): 12 s on 16 vCPUs (Intel Xeon).", "r²SCAN+rVV10 relaxation (18 atoms, 20 k-points, 7 steps): 25 s on 16 vCPUs (Intel Xeon).", "r²SCAN+rVV10 single point with band energies (18 atoms, 20 k-points, bands at 54 k-points): 25 s on 16 vCPUs (Intel Xeon).", "r²SCAN+rVV10 single point with band energies (18 atoms, 20 k-points, bands at 5 k-points): 34 s on 4 vCPUs (Intel Xeon).", "r²SCAN+rVV10+SOC single point with band energies, 2 runs (18 atoms, 12 k-points): 38 s (bands at 8 k-points) and 50 s (with a search for the band edges over many further k-points) on 16 vCPUs (Intel Xeon).", "Together these used 45 vCPU-minutes."]}}